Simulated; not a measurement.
{"formula": "Ba2MnReO6", "space_group": "Fm-3m", "property": "magnetic ground state among collinear orders", "method": {"name": "r²SCAN", "program": "dft", "known_error": "On oxides and halides that come out as metals without a U in our tests, it told rightly whether a magnet has a net moment or is an antiferromagnet in 25 of 44, and gave moments to 32 of 38 that have no magnetic order. Its competing phases and elements may have used any of our builds. Put on one zero, their energies agreed within 0.13 meV per atom in nine of ten, but about one magnetic run in fifty ended in another state."}, "notes": ["The moments are spins alone, and a site's is that within a sphere whose radius is about 0.4 of its atom's shortest bond. That holds only a third to three quarters of a 4d or 5d ion's spin.", "The values with spin–orbit coupling rest on a further run, with no atom moved and the spins started along c. All the others leave it out.", "Without a U, r²SCAN can turn an insulating oxide or halide with moments into a metal.", "The magnetic orders were compared without spin–orbit coupling, which is strong on Re, and can change which is lowest.", "r²SCAN can give a metal moments that are too large, or that the real one lacks, and can choose the wrong order."], "caution": "Some of these results are doubtful; see the notes after them.", "structure": {"cell": {"a": 8.164}, "sites": [["Ba", "8c", 0.25, 0.25, 0.25], ["Mn", "4a", 0, 0, 0], ["Re", "4b", 0.5, 0.5, 0.5], ["O", "24e", 0.2645, 0, 0]], "relaxed_in": "r²SCAN", "starting_structure": "a calculated one from the Materials Project"}, "values": {"magnetic_order": "ferrimagnetic", "kind_of_order_is_decided_in_this_method": true, "net_moment_μB_per_formula_unit": 4.0, "magnetisation_T": 0.34, "site_moments_μB": {"Mn": 4.11, "Re": -0.37}, "spin_polarisation_at_fermi_level_percent": -100, "whole_band_gap_of_the_insulating_spin_eV": 0.93, "with_spin_orbit": {"sizes_of_spin_moments_μB": {"Mn": 4.11, "Re": 0.36}, "net_spin_moment_μB_per_formula_unit": 4.02}, "without_it_on_the_same_k_points": {"sizes_of_spin_moments_μB": {"Mn": 4.11, "Re": 0.37}, "net_spin_moment_μB_per_formula_unit": 4.0}, "list_of_orders": [{"order": "parallel spins on Mn with Re opposed", "energy_meV_per_magnetic_atom": 0}, {"order": "spins opposed in 1/3 of the Mn–Mn pairs at 5.77 Å", "energy_meV_per_magnetic_atom": 34}, {"order": "spins opposed in half of the Mn–Mn pairs at 5.77 Å", "energy_meV_per_magnetic_atom": 94}, {"order": "spins opposed in 2/3 of the Mn–Mn pairs at 5.77 Å", "energy_meV_per_magnetic_atom": 108}]}, "measured": ["The measured magnetic order is ferrimagnetic, at low temperature (quoted by Park et al., Journal of Magnetics, 2007).", "A real order can be non-collinear, or repeat over a longer distance than any of the few arrangements that are calculated.", "Measured: saturation moment per atom 0.391 μB."], "ground_state": {"method": "r²SCAN", "program": "dft", "energy_above_hull_meV_per_atom": 0}, "notes_on_the_results": {"notes": ["By their coarse meshes of k-points, the list's energies can be several meV off.", "The polarisation is averaged over about 0.1 eV, and is negative since it favours the minority spin.", "The pairs that O bridges at over 140° are Mn–O–Re at 4.08 Å (180°), all opposed.", "This is the lowest state found from 15 collinear starts. The list's distances and energies, per Mn, are from rougher runs with fewer k-points, on the structure relaxed from parallel spins. With the two compared states relaxed and with the full k-points, the best other state of short period whose large spins aren't parallel (spins opposed in 2/3 of the pairs at 5.77 Å) lies 88 meV per Mn higher. An order that turns over less often, as with two layers up and two down, or unevenly, as with one spin in four, lies closer to parallel spins, at +33 meV per Mn with the full k-points, but isn't counted as the best other state. The list leaves out further states, from +115 up.", "The Mn ions lie on a symmetry axis and, by a rough count from the net moment, may have their d level partly filled. Uniform strains that split it led to no clearly lower state, but no run started from a Jahn–Teller distortion that alternates from ion to ion. So r²SCAN could have missed a gap that needs such a distortion, or an order of the orbitals or charges.", "It is a half-metal, with its gap in the majority spin."]}}